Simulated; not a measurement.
{"title": "Diffusion of Sb through hexagonal NbN, by Nb vacancies", "series": ["Guests in hexagonal NbN, on the Nb site", "Sb in conducting nitrides, on a metal's site"], "method": "Plane-wave PAW DFT in our DFT code, in a neutral periodic cell of the ideal crystal, of fixed size, at 0 K, with no zero-point energy or spin–orbit coupling. The learned potential PET-OMat-S 1.0 proposed starting structures, and gives none of the values. r²SCAN relaxed them with quicker settings: a 2×2×2 k-mesh, a smearing of 0.2 eV, coarser grids, larger cores for a host's late metals, and plane waves that fade out around 390 eV. r²SCAN's energies are single points at those structures, on a 6×6×6 mesh (interpolated from a coarser one) with that cutoff at 510 eV and a search for lower electronic and magnetic states, and are extrapolated from a smearing of 0.1 eV to none. PBEsol, RPBE and optB86b-vdW gave single points on the coarse mesh, with spin only where r²SCAN has moments and with those structures stretched to each one's own lattice, and take r²SCAN's correction for the mesh.", "search": "The potential found 10 forms and tried 38 paths between them. r²SCAN then made 8 relaxations, screened the saddles that could matter by single points, and made 7 climbing-image elastic bands, from bent starts. No saddle's vibrations were calculated. The search allows one vacancy, within 5.2 Å of the guest, and at most one host atom on a wrong site, so it leaves out clusters of vacancies. This is diffusion through the perfect lattice, while in a real film grain boundaries are often much faster.", "definitions": "The migration barrier is the highest saddle of the lowest path found on which the guest can travel without end, over the defect's lowest form. The pair has to travel as a whole, so the vacancy must also get round the guest, or leave it and come back. A binding energy is positive where the two attract. The activation energies are the highest saddle over the lone guest on its site, with and without the cost of making the vacancy, and hold at low temperature while few guests are paired. But where a vacancy costs less than the binding energy, most guests on these sites are paired in equilibrium, so the one with equilibrium vacancies counts from the pair, and equals the migration barrier. Clusters aren't allowed for. A guest that prefers another sort of site has to pay that difference too. A removed host atom goes to a reservoir at either of two limits. Each is where the host meets that pure element (body-centred cubic Nb; N₂ gas) or, if that comes first, where the other element's vacancies cost nothing. Each method has its own limits, which are named as in r²SCAN. These are outer bounds, which ignore antisites, the host's other compounds and any that the guest would form. A relaxation volume is by how much the defect would swell the crystal at a fixed shape (which the bulk modulus also assumes), and directions are on the conventional cell's three axes.", "known_errors": "Against measurements, the main method's activation energies with equilibrium vacancies, taken at a pure element's chemical potential or midway between the two and not at these records' narrower limits, were 51% off on average (2.25 eV, and at worst 101% too high, for Mo in MoSi₂) for 10 cases in TiC, ZrC, NbC, NiAl, MoSi₂, TiSi₂, CoSi₂ and TiN, and 9 were too high. That misses our mark for the values. The other functionals erred alike. The cell's size and the search's limits explain a part. The rest, which wasn't tested, is probably that real samples are off stoichiometry, and diffuse by clusters of defects or along boundaries. So diffusion in a real film may be many decades faster. The barrier wasn't checked apart from the other terms. In tests, a final mesh 1.6 times as dense moved 9 barriers by 0.01 eV on average (0.4% of their size, and 0.03 eV at most), and 21 vacancies' formation energies by 0.03 eV on average (1.4% of their size, and 0.13 eV at most). Cells of twice the size moved 14 barriers by 0.09 eV on average (3.0% of their size, and 0.39 eV at most), and 12 vacancies' formation energies by 0.07 eV on average (2.3% of their size, and 0.29 eV at most). VASP in our DFT code's place moved 7 barriers by 0.01 eV on average (0.3% of their size, and 0.02 eV at most), and 4 vacancies' formation energies by 0.01 eV on average (0.3% of their size, and 0.02 eV at most). The search can miss a lower path or form. Of 53 routes that a test searched again, twice as hard and with other potentials, 4 ended with a saddle or a resting form over 0.1 eV lower, and 2 with one that much higher, by up to 23% of the barrier. Binding energies are less sure in proportion. The denser mesh moved 7 of them by 0.03 eV on average (9% of their size, and 0.06 eV at most), and the larger cells moved 10 by 0.04 eV (10%, and 0.14 eV at most).", "host": {"name": "hexagonal NbN", "structure": "WC type", "space_group": "P-6m2 (187)", "r²SCAN lattice constants, Å": [2.953, 2.953, 2.876], "r²SCAN bulk modulus, GPa": 332, "supercell": "128 sites, at least 11.5 Å from their images", "formation energy, eV per atom": {"r²SCAN": -1.33, "PBEsol": -1.33, "RPBE": -0.95, "optB86b-vdW": -1.34}, "r²SCAN mean Bader charges, e": {"Nb": 1.59, "N": -1.59}, "r²SCAN chemical potentials, in eV from the pure elements'": {"Nb-rich": {"Nb": 0.0, "N": -2.66}, "N-rich": {"Nb": -2.66, "N": 0.0}}}, "values": {"migration barrier, eV": {"r²SCAN": 3.06, "PBEsol": 3.05, "RPBE": 2.85, "optB86b-vdW": 2.99}, "vacancy's formation energy, eV": {"against pure Nb": {"r²SCAN": 3.69, "PBEsol": 3.69, "RPBE": 3.07, "optB86b-vdW": 3.71}, "Nb-rich": {"r²SCAN": 3.69, "PBEsol": 3.69, "RPBE": 3.07, "optB86b-vdW": 3.71}, "N-rich": {"r²SCAN": 1.03, "PBEsol": 1.03, "RPBE": 1.17, "optB86b-vdW": 1.04}}, "activation energy with equilibrium vacancies, eV": {"Nb-rich": {"r²SCAN": 6.43, "PBEsol": 6.47, "RPBE": 5.64, "optB86b-vdW": 6.41}, "N-rich": {"r²SCAN": 3.78, "PBEsol": 3.8, "RPBE": 3.73, "optB86b-vdW": 3.74}}, "binding energy of the lowest pair, eV": {"r²SCAN": 0.31, "PBEsol": 0.27, "RPBE": 0.28, "optB86b-vdW": 0.29}, "activation energy at a fixed concentration of vacancies, eV": {"r²SCAN": 2.74, "PBEsol": 2.78, "RPBE": 2.57, "optB86b-vdW": 2.7}, "r²SCAN binding energy of a pair 5.11 Å apart, partly with the quicker settings, eV": -0.09, "the path's highest hop that moves the guest": {"in which": "the guest moves 2.58 Å", "its top over the lowest pair, eV": {"r²SCAN": 1.47, "PBEsol": 1.53, "RPBE": 1.42, "optB86b-vdW": 1.46}}, "directions": "That barrier is for travel within the (0 0 1) plane or any equivalent. A vacancy that goes further than 5.2 Å from the guest wasn't tried, and might open more directions at that barrier.", "migration barrier in all three dimensions (an upper bound), eV": {"r²SCAN": 3.5, "PBEsol": 3.47, "RPBE": 3.25, "optB86b-vdW": 3.41}, "agreement": "r²SCAN, PBEsol, RPBE and optB86b-vdW put the migration barrier from 2.85 to 3.06 eV, a spread of 7% of r²SCAN's value."}, "rates": {"about": "Each is log₁₀ of a rate in s⁻¹, as ν exp(−E/kT) with that functional's energy. ν is 4.3 THz, the frequency in a sine-shaped well of the limiting hop's r²SCAN height, length and mass. That leaves out the entropy and the number of equivalent hops, which can add two or more decades, and an error of 0.1 eV is 0.75 decades at 400 °C.", "one pair's passages over the highest saddle": {"100 °C": {"r²SCAN": -28.6, "PBEsol": -28.6, "RPBE": -25.9, "optB86b-vdW": -27.7}, "400 °C": {"r²SCAN": -10.2, "PBEsol": -10.2, "RPBE": -8.7, "optB86b-vdW": -9.7}, "800 °C": {"r²SCAN": -1.7, "PBEsol": -1.7, "RPBE": -0.8, "optB86b-vdW": -1.4}}}, "the lowest form, in r²SCAN": {"form": "The guest is on a site of Nb, 0.4 Å from its centre. Empty site: Nb (2.5 Å from the guest).", "guest's nearest atoms' distances, Å": {"N": [2.2, 2.2, 2.2, 2.65, 2.65, 2.65]}, "guest's Bader charge, e": 1.13, "guest's Bader volume, Å³": 15.8, "guest's moment, μB": 0.0, "relaxation volume, Å³": 0.8, "atoms around the guest (x y z from it, Å)": "N 1.65 -0.95 1.10; N -1.65 -0.95 1.10; N 0.00 1.90 1.11; N 1.56 -0.90 -1.94; N -1.56 -0.90 -1.94; N 0.00 1.80 -1.94; Nb 1.48 -2.55 -0.41; Nb 2.95 -0.01 -0.41; Nb -1.48 -2.55 -0.41; Nb 1.47 2.56 -0.41; Nb -1.47 2.56 -0.41; Nb -2.95 -0.01 -0.41; Nb 0.00 0.00 -3.28"}, "the highest saddle, in r²SCAN": {"on a hop in which": "an atom of Nb moves 2.86 Å", "that atom's nearest atoms' distances, Å": {"N": [1.99, 1.99, 2.44, 2.44, 2.5, 2.5], "Nb": [2.51]}, "guest's nearest atoms' distances, Å": {"N": [2.22, 2.22, 2.46, 2.46, 2.51, 2.51], "Nb": [2.8, 2.86]}, "guest's Bader charge, e": 1.06, "guest's Bader volume, Å³": 15.7, "guest's moment, μB": -0.01, "relaxation volume, Å³": 3.7, "atoms around the guest (x y z from it, Å)": "N -0.16 1.50 -1.63; N -0.16 1.50 1.63; N 1.48 -1.18 1.57; N 1.48 -1.18 -1.57; N -1.62 -1.12 -1.56; N -1.62 -1.12 1.56; Nb -1.56 2.33 0.00; Nb 2.84 -0.28 0.00; Nb -0.09 -0.26 2.91; Nb -0.09 -0.26 -2.91; Nb -3.02 -0.22 0.00; Nb -1.52 -2.72 0.00; Nb 1.39 -2.81 0.00"}, "path": {"about": "Energies here are r²SCAN's with the quicker settings, over form A, which is the lowest with the final ones. These hops can be repeated without end, and each round advances the guest by 2.56 Å along [1 2 0] on average.", "forms": {"A": {"energy, eV": 0.0, "form": "The guest is on a site of Nb, 0.4 Å from its centre. Empty site: Nb (2.5 Å from the guest)."}, "B": {"energy, eV": 0.17, "form": "The guest is on a site of Nb, 0.19 Å from its centre. Empty site: Nb (2.8 Å from the guest)."}, "C": {"energy, eV": 0.41, "form": "The guest is on a site of Nb, 0.0 Å from its centre. Empty site: Nb (5.1 Å from the guest)."}}, "hops": [{"from": "B", "to": "C", "in which": "an atom of Nb moves 2.86 Å", "top, eV": 3.08}, {"from": "C", "to": "B", "in which": "an atom of Nb moves 2.86 Å", "top, eV": 3.08}, {"from": "B", "to": "B", "in which": "the guest moves 2.58 Å", "top, eV": 1.46}, {"from": "B", "to": "B", "in which": "an atom of Nb moves 2.92 Å", "top, eV": 2.73}]}, "run_times": ["r²SCAN relaxation of the perfect supercell, in our DFT code (128 atoms): 78 s on 16 vCPUs (AMD EPYC).", "r²SCAN single points at the full cutoff, on the fine mesh with a search for lower electronic states, and on the coarse mesh, in our DFT code, 2 runs (127 to 128 atoms): 542 to 914 s each on 16 vCPUs (AMD EPYC).", "single points in PBEsol, RPBE, optB86b-vdW, in our DFT code, 2 runs (127 to 128 atoms): 111 to 141 s each on 8 vCPUs (AMD EPYC).", "relaxations of a reference crystal or molecule in each functional, in our DFT code, 8 runs (1 to 6 atoms): 7 to 54 s each on 8 vCPUs (AMD EPYC).", "a search for forms and paths with the learned potential PET-OMat-S 1.0, which only proposes structures (127 atoms): 470 s on 8 vCPUs (Intel Xeon).", "a stretch of the search for the lowest path, which is many r²SCAN relaxations and elastic bands, in our DFT code (127 atoms): 157 s on one H100.", "r²SCAN single points at the full cutoff, on the fine mesh with a search for lower electronic states, and on the coarse mesh, in our DFT code, 6 runs (127 to 128 atoms): 32 to 146 s each on one H100.", "single points in PBEsol, RPBE, optB86b-vdW, in our DFT code, 2 runs (127 to 128 atoms): 18 to 105 s each on one H100.", "a search for single sites' forms with the learned potential PET-OMat-S 1.0, which only proposes structures, 2 runs (127 to 128 atoms): 79 to 329 s each on 4 vCPUs (AMD EPYC).", "r²SCAN relaxations of one site, in our DFT code, 2 runs (127 to 128 atoms): 106 to 110 s each on 8 vCPUs (AMD EPYC, AMD EPYC 9755)."]}